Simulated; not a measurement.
{"formula": "HgAuO2", "space_group": "P-1", "property": "electric field gradients and quadrupole couplings", "method": {"name": "r²SCAN", "program": "dft", "known_error": "These runs use's own PAW data, which differ from the ground state's."}, "notes": ["The gradients are for atoms at rest. Vzz is the tensor's principal value of largest size. A coupling is the size of eQVzz/h, for the isotope's tabulated quadrupole moment Q (Stone, IAEA, INDC(NDS)-0833, 2021). A site's number counts its element's sites in the structure's order.", "Spin–orbit coupling is left out, which can move the gradients at and beside Hg and Au. In our tests it moved some heavy elements' by next to nothing, and Bi's in Bi₂Se₃ by over half.", "We haven't compared a gradient at Hg with measurement, so the known error doesn't cover it."], "caution": "Some of these results are doubtful; see the notes after them.", "structure": {"cell": {"a": 3.931, "b": 5.806, "c": 5.989, "alpha": 68.39, "beta": 73.15, "gamma": 90.28}, "sites": [["Hg", "2i", 0.2297, 0.7552, 0.4544], ["Au", "1a", 0, 0, 0], ["Au", "1e", 0.5, 0.5, 0], ["O", "2i", 0.2971, 0.2214, 0.3391], ["O", "2i", 0.3263, 0.3263, 0.8106]], "relaxed_in": "r²SCAN", "starting_structure": "a calculated one from the Alexandria database"}, "values": {"sites": {"Hg": {"Vzz_1e21_V_per_m2": -34.8, "asymmetry": 0.1, "isotope": "201Hg", "quadrupole_coupling_size_MHz": 326, "highest_NQR_line_MHz": 163}, "Au1": {"Vzz_1e21_V_per_m2": -37.1, "asymmetry": 0.16, "Vzz_axis": "towards a neighbouring O", "isotope": "197Au", "quadrupole_coupling_size_MHz": 490, "highest_NQR_line_MHz": 246}, "Au2": {"Vzz_1e21_V_per_m2": 12.1, "asymmetry": 0.84, "Vzz_axis": "at 86° to its shortest bond (to O)", "isotope": "197Au", "quadrupole_coupling_size_MHz": 160, "highest_NQR_line_MHz": 89.1}, "O1": {"Vzz_1e21_V_per_m2": -11.5, "asymmetry": 0.73, "isotope": "17O", "quadrupole_coupling_size_MHz": 7.09, "highest_NQR_line_MHz": 1.96}, "O2": {"Vzz_1e21_V_per_m2": -9.37, "asymmetry": 0.85, "isotope": "17O", "quadrupole_coupling_size_MHz": 5.8, "highest_NQR_line_MHz": 1.57}}}, "ground_state": {"method": "r²SCAN", "program": "dft", "energy_above_hull_meV_per_atom": 55, "magnetic_order": "none"}, "notes_on_the_results": {"notes": ["By Löwdin's projections in the DFT code, Au1's d orbitals hold 9.51 electrons, and dxy + dx²−y² − (dxz + dyz)/2 − dz² is +0.41, with z along the axis of Vzz; Au2's d orbitals hold 9.00 electrons, and dxy + dx²−y² − (dxz + dyz)/2 − dz² is −0.68, with z along the axis of Vzz. These counts move charge from anions to cations, so they compare only between sites with like neighbours, and to about 0.03 electron. A positive imbalance makes Vzz more positive, but uneven p orbitals, which aren't counted, often outweigh it.", "The gradient at Au1 and Au2 is less sure than the known error says. Those of linear gold(I) were 11 to 38% too small, and those of square-planar gold(III) up to 1.9 mm/s off, most of all where the measured one is near zero.", "Where the asymmetry is near 1, Vzz's sign and axis say little.", "The remaining notes are on the crystal's structure and ground state.", "In our tests on compounds of Rh, Ir, Pd, Pt or Au with oxygen or a halogen, so narrow a gap in r²SCAN was typically 45 to 65% narrower than HSE06's, which may itself be too wide."]}, "run_times": {"this_property": ["r²SCAN single point with electric field gradients (8 atoms, 360 k-points): 22 s on 4 vCPUs (Intel Xeon).", "r²SCAN single point (8 atoms, 360 k-points): 16 s on 16 vCPUs (Intel Xeon).", "Together these used 5.7 vCPU-minutes."]}}